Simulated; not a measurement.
{"formula": "DyAs", "space_group": "Fm-3m", "property": "the band gap in LAK, TASK, mTASK or HLE17, semilocal stand-ins for a hybrid", "method": {"name": "a meta-GGA made for gaps, starting from the crystal as relaxed in r²SCAN", "program": "VASP 6.6.1", "settings": {"functional": "TASK"}, "run_in": "TASK", "in_general": "Each meta-GGA is self-consistent on the ground state's structure and magnetic order, without spin–orbit coupling. In our tests against measured gaps, mean errors for s–p semiconductors and wide-gap insulators were: TASK +0.1 and −0.5 eV, mTASK +0.4 and +0.5, LAK −0.2 and −2.4, HLE17 −0.3 and −1.7, and r²SCAN −0.6 and −2.5. All were low for oxides with empty d shells, and TASK averaged −0.7 in oxides and fluorides. VASP gives the levels, and our own scripts find the band edges. Any check in GPAW calls Libxc through a wrapper of our own for LAK and HLE17, and makes some of its PAW files afresh.", "caveats": ["Our PAW files hold the 4f electrons of Dy in the core, as those of a trivalent ion, so its 4f moments and levels are left out unless a method treats that shell by name."]}, "structure": {"cell": {"a": 5.802}, "sites": [["Dy", "4a", 0, 0, 0], ["As", "4b", 0.5, 0.5, 0.5]], "relaxed_in": "r²SCAN", "starting_structure": "a measured one from the Crystallography Open Database"}, "values": {"band_gap_in_TASK_in_eV": 0, "excess_of_the_least_direct_gap_over_the_band_gap_in_TASK_in_eV": null}, "notes_on_the_results": {"notes": ["Band gap in TASK, by VASP, on the structure that r²SCAN gave: none, as the valence and conduction bands overlap, by at least 0.22 eV. The valence bands' top is at Γ, and the conduction bands' bottom at X.", "Band gap in r²SCAN itself, by our DFT code in the ground state: none, so it is a metal."]}, "run_times": {"this_calculation": ["VASP, TASK ground state and band-edge search (2 atoms, 432 k-points): 53 s on 16 vCPUs (Intel Xeon)."]}}